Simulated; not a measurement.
{"formula": "Na2Ti6O13", "space_group": "C2/m", "property": "relaxed structure and ground state", "method": {"name": "vdW-DF-cx", "program": "VASP 6.6.1", "in_general": "The crystal is relaxed with density functional theory in VASP, a plane-wave PAW code, using vdW-DF-cx, a nonlocal van der Waals functional, with spin. DFT starts from a learned potential's guess (PET-MAD or PET-OMat) where that lies near the starting structure, and from the starting structure too where the guess goes far. A few collinear magnetic orders are tried wherever a moment survives, and the relaxation keeps the starting symmetry unless such an order lowers it. All this is at 0 K, for perfectly ordered crystals, without zero-point energy, spin–orbit coupling or a Hubbard U. VASP gives the energies, forces and stresses, and our own optimiser moves the atoms and the cell, with the stress corrected for the finite cutoff."}, "values": {"volume_Å3_per_atom": 12.18, "density_g_per_cm3": 3.51, "formation_energy_eV_per_atom": -3.018, "band_gap_eV": 3.05, "least_direct_gap_eV": 3.07, "magnetic_order": "none"}, "structure": {"cell": {"a": 15.094, "b": 3.738, "c": 9.178, "beta": 98.94}, "sites": [["Na", "4i", 0.4603, 0, 0.2616], ["Ti", "4i", 0.115, 0, 0.0971], ["Ti", "4i", 0.1659, 0, 0.4361], ["Ti", "4i", 0.2278, 0, 0.7694], ["O", "2a", 0, 0, 0], ["O", "4i", 0.0697, 0, 0.2924], ["O", "4i", 0.1263, 0, 0.6151], ["O", "4i", 0.1639, 0, 0.9143], ["O", "4i", 0.2407, 0, 0.2471], ["O", "4i", 0.2976, 0, 0.5707], ["O", "4i", 0.3566, 0, 0.8812]], "relaxed_in": "vdW-DF-cx", "starting_structure": "a measured one from the Crystallography Open Database", "before_relaxation": {"space_group": "C2/m", "cell": {"a": 15.11, "b": 3.744, "c": 9.169, "beta": 98.98}, "sites": [["Na", "4i", 0.4611, 0, 0.2658], ["Ti", "4i", 0.1144, 0, 0.0973], ["Ti", "4i", 0.1663, 0, 0.4364], ["Ti", "4i", 0.228, 0, 0.7709], ["O", "2a", 0, 0, 0], ["O", "4i", 0.0705, 0, 0.2924], ["O", "4i", 0.1266, 0, 0.6141], ["O", "4i", 0.1637, 0, 0.9132], ["O", "4i", 0.24, 0, 0.2447], ["O", "4i", 0.297, 0, 0.5713], ["O", "4i", 0.3567, 0, 0.883]]}}, "measured": ["Measured at an unlisted temperature: a = 15.110 Å, b = 3.744 Å, c = 9.169 Å and β = 98.98° (Kataoka et al., Chemistry of Materials, 2011; COD 4000748). The relaxed volume is 0.2% smaller. In the measured cell, the relaxed fractional coordinates put every atom within 0.04 Å of its measured place."], "notes_on_the_results": {"notes": ["Relaxed Na₂Ti₆O₁₃: space group C2/m, 21 atoms in the primitive cell, 12.18 Å³ per atom, 3.51 g/cm³", "Neighbours: Na has 10 O at 2.48 to 3.30 Å [1 more O at 3.60 Å]. Ti1, Ti2 and Ti3 have 6 O at 1.76 to 2.24 Å [TiO₆ octahedron, uneven bonds, angles 77 to 109°]. O1 has 2 Ti at 1.82 Å (180° apart) and 4 Na at 3.17 Å. O2 and O3 have 2 Ti at 1.80 to 2.02 Å (108 to 109° apart) and 2 Na at 2.48 to 2.63 Å. O4 has 2 Ti at 1.76 and 1.93 Å (169° apart) and 2 Na at 2.94 Å. O5 and O6 have 4 Ti at 1.94 to 2.24 Å. O7 has 3 Ti (2 at 1.92 and 1 at 2.05 Å). The shortest Ti–Ti distance is 3.06 Å, Na–Ti 3.37 Å and Na–Na 3.74 Å.", "Formation energy: −3.018 eV per atom, from bcc Na (space group Im-3m), ω-Ti (space group P6/mmm; vdW-DF-cx puts this form 14 meV per atom lower than hcp Ti) and O₂ molecules.", "Magnetism: no moments survive from a start with parallel spins.", "Band gap (vdW-DF-cx): 3.05 eV, indirect, from a point near k = (0.31, 0.42, −0.27) to a point near k = (1, 0.33, 0). The least direct gap is 3.07 eV, at a point near k = (1, 0.35, 0). Here k is in the reciprocal axes of the conventional cell."]}, "run_times": {"this_calculation": ["VASP, vdW-DF-cx single point, 2 runs (21 atoms): 1.7 min (25 k-points, spin-polarised, light settings) and 1.9 min (96 k-points) on 32 vCPUs (AMD EPYC).", "The learned potential PET-OMat, finite-difference Hessian to precondition DFT's relaxation (21 atoms): 13 s on 4 vCPUs (AMD EPYC).", "VASP, vdW-DF-cx relaxation (21 atoms, 25 k-points, 5 steps): 4.6 min on 32 vCPUs (AMD EPYC).", "VASP, vdW-DF-cx single point with band energies (21 atoms, 48 k-points, bands at 151 k-points): 8.9 min on 32 vCPUs (AMD EPYC).", "Together these used 9.2 vCPU-hours."]}}